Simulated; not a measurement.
{"formula": "AgGa5Al4", "space_group": "C2/m", "property": "relaxed structure and formation energy", "method": {"name": "r²SCAN", "program": "dft", "known_error": "On alloys and other crystals with few anions or none in our tests, it missed measured formation enthalpies by 0.05 eV per atom and volumes by 1.5% on average. Its competing phases and elements may have used any of our builds. Put on one zero, their energies agreed within 0.13 meV per atom in nine of ten, but about one magnetic run in fifty ended in another state."}, "notes": ["The hull is built from a list of measured and predicted phases of these elements, in the same method. Most of those were relaxed by a learned potential and then loosely by DFT, which in a few left the potential's cell as it was.", "In our tests the cohesive energies of 22 transition metals missed by 0.4 eV per atom on average, and a compound carries its elements' errors in proportion.", "The states at the Fermi level are averaged over about 0.1 eV.", "A label such as Ga1 counts that element's sites, in the structure's order.", "The formation energy is relative to fcc Ag, α-Ga and fcc Al.", "Our list of phases has no other structure of this formula, so none was compared."], "structure": {"cell": {"a": 13.573, "b": 3.826, "c": 7.948, "beta": 118.2}, "sites": [["Ag", "2a", 0, 0, 0], ["Ga", "2c", 0, 0, 0.5], ["Ga", "4i", 0.3231, 0, 0.8098], ["Ga", "4i", 0.3317, 0, 0.3708], ["Al", "4i", 0.1621, 0, 0.9028], ["Al", "4i", 0.4914, 0, 0.7367]], "relaxed_in": "r²SCAN", "before_relaxation": {"source": "a calculated one from the Alexandria database", "space_group": "P-1", "cell": {"a": 4.256, "b": 7.244, "c": 7.294, "alpha": 60.23, "beta": 73.43, "gamma": 88.08}, "sites": [["Ag", "1a", 0, 0, 0], ["Ga", "1c", 0, 0.5, 0], ["Ga", "2i", 0.2877, 0.8769, 0.3727], ["Ga", "2i", 0.3477, 0.2818, 0.3325], ["Al", "2i", 0.1776, 0.4151, 0.6473], ["Al", "2i", 0.4786, 0.7436, 0.0438]]}}, "values": {"formation_energy_eV_per_atom": 0.112, "energy_above_hull_meV_per_atom": 120, "cohesive_energy_eV_per_atom": 3.03, "band_gap_eV": 0.0, "states_at_fermi_level_per_eV_per_atom": 0.33, "unenhanced_sommerfeld_coefficient_mJ_per_K2_per_mol_of_atoms": 0.78, "density_g_per_cm3": 5.15, "volume_Å3_per_atom": 18.19, "magnetic_order": "none", "dimensions_of_bonding": 3, "is_polar": false, "nearest_neighbours_Å": {"Ga–Al": 2.61, "Ag–Al": 2.65}, "neighbours": {"Ag": "6 Al (2 at 2.65 and 4 at 2.80 Å) and 4 Ga at 2.88 Å", "Ga1": "6 Al (4 at 2.72 and 2 at 2.90 Å) and 4 Ga at 2.78 Å", "Ga2": "4 Al (1 at 2.61, 1 at 2.62 and 2 at 2.91 Å), 2 Ga at 2.70 Å and 2 Ag at 2.88 Å", "Ga3": "5 Al (4 at 2.68 to 2.93 and 1 at 3.32 Å) and 4 Ga (2 at 2.70 and 2 at 2.78 Å)", "Al1": "7 Ga (6 at 2.62 to 2.93 and 1 at 3.32 Å), 1 Ag at 2.65 Å and 4 Al (2 at 2.81 and 2 at 2.87 Å) [cuboctahedron]", "Al2": "5 Ga at 2.61 to 2.90 Å, 2 Ag at 2.80 Å and 2 Al at 2.81 Å"}, "shortest_distances_of_other_pairs_Å": {"Ag–Ag": 3.83}, "lowest_mixture_of_other_formulas": [{"formula": "Ga", "share_of_atoms": 0.5}, {"formula": "Al", "share_of_atoms": 0.3}, {"formula": "AgAl", "space_group": "Pmmn", "share_of_atoms": 0.2, "formation_energy_eV_per_atom": -0.043, "structure_is_from": "Alexandria"}], "energy_above_that_mixture_meV_per_atom": 120}, "notes_on_the_results": {"notes": ["DFT reaches this structure both by itself and after a learned potential has taken the relaxation's first steps. No distortion of lower symmetry was looked for, except any that an order of spins or orbitals brings, so the crystal may be unstable against one.", "The crystal's relaxation began in space group P-1 with 10 atoms in the primitive cell, and ended within 0.03 Å of the higher symmetry of space group C2/m.", "No moments survive from a start with parallel spins."]}, "run_times": {"relaxation_and_ground_state": ["The learned potential PET-MAD, first guess at the structure, which DFT may not use (10 atoms): 11 s on 4 vCPUs (AMD EPYC).", "r²SCAN single point, 2 runs (10 atoms, 60 k-points, spin-polarised): 16 to 17 s each on 4 vCPUs (AMD EPYC).", "r²SCAN single point, 2 runs (10 atoms, 210 k-points, light settings): 8 s (spin-polarised) and 9 s on 16 vCPUs.", "r²SCAN relaxation, 5 runs (10 atoms): from 11 s (96 k-points, 11 steps) to 46 s (560 k-points, 12 steps) on 16 vCPUs (AMD EPYC), summing to 1.8 min.", "r²SCAN single point with band energies (10 atoms, 288 k-points, bands at 664 k-points): 12 s on 16 vCPUs (AMD EPYC).", "Together these used 39 vCPU-minutes."]}}